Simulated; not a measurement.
{"formula": "Ba3Dy2P4S16", "space_group": "Pbcn", "property": "relaxed structure and ground state", "method": {"name": "HSEsol", "program": "our DFT code", "in_general": "The crystal is relaxed with density functional theory in our DFT code, a plane-wave PAW code, using HSEsol, a hybrid of PBEsol with a quarter of exact exchange at short range, with spin. DFT starts from a learned potential's guess (PET-MAD or PET-OMat) where that lies near the starting structure, and from the starting structure too where the guess goes far. A few collinear magnetic orders are tried wherever a moment survives, and the relaxation keeps the starting symmetry unless such an order lowers it. All this is at 0 K, for perfectly ordered crystals, without zero-point energy, spin–orbit coupling, a Hubbard U or long-range dispersion forces. Here r²SCAN relaxes each crystal first and searches its magnetic orders. HSEsol then relaxes it again on a coarser k-mesh, and its energy is corrected to the usual mesh by the change that r²SCAN shows between the two. In HSE06, where we tested it, that leaves an error of about 2 meV per atom in an insulator, and up to 20 in a metal. Where both functionals give a crystal no moments and a gap of over 0.15 eV, and r²SCAN shows that the coarser mesh displaces its structure, that is corrected in the same way.", "caveats": ["Holding 4f in the core can leave false steps in formation energy against La and Lu, which keep it in the valence. We haven't measured them in HSEsol. A frozen 4f shell overstates the lanthanides' contraction. In our r²SCAN tests against measured cells, insulators' volumes were typically 2% too large with Pr or Nd and 1 to 2% too small with Dy to Tm, against 0.5% too large with Y, La or Lu.", "HSEsol keeps HSE06's screening length, which HSE06's authors chose partly by its agreement with 13 solids' measured band gaps, and this crystal may have been among them.", "Our PAW files hold the 4f electrons of Dy in the core, as those of a trivalent ion, so its 4f moments and levels are left out unless a method treats that shell by name."]}, "notes": ["Dy is calculated as trivalent, with its 4f electrons held in the core, so their moment and levels are left out. Its PAW file is pslibrary's, regenerated by Quantum ESPRESSO 7.5's atomic code with an added f projector that was set by agreement with VASP.", "Holding 4f in the core can leave false steps in formation energy against La and Lu, which keep it in the valence. We haven't measured them in HSEsol. A frozen 4f shell overstates the lanthanides' contraction. In our r²SCAN tests against measured cells, insulators' volumes were typically 2% too large with Pr or Nd and 1 to 2% too small with Dy to Tm, against 0.5% too large with Y, La or Lu."], "values": {"volume_Å3_per_atom": 24.34, "density_g_per_cm3": 3.75, "formation_energy_eV_per_atom": -1.356, "band_gap_eV": 3.34, "least_direct_gap_eV": 3.35, "magnetic_order_without_4f_moments": "none"}, "structure": {"cell": {"a": 18.987, "b": 10.224, "c": 12.54}, "sites": [["Ba", "4c", 0, 0.117, 0.25], ["Ba", "8d", 0.2272, 0.2105, 0.6084], ["Dy", "8d", 0.0735, 0.3727, 0.8874], ["P", "8d", 0.1027, 0.4954, 0.1397], ["P", "8d", 0.1312, 0.0628, 0.9514], ["S", "8d", 0.016, 0.3875, 0.0989], ["S", "8d", 0.0315, 0.12, 0.9148], ["S", "8d", 0.0686, 0.3193, 0.6692], ["S", "8d", 0.1473, 0.0697, 0.1131], ["S", "8d", 0.1504, 0.1161, 0.3934], ["S", "8d", 0.1521, 0.4335, 0.2704], ["S", "8d", 0.1684, 0.4944, 0.5137], ["S", "8d", 0.1923, 0.2091, 0.8862]], "relaxed_in": "HSEsol", "starting_structure": "a measured one from the Crystallography Open Database", "before_relaxation": {"space_group": "Pbcn", "cell": {"a": 19.112, "b": 10.265, "c": 12.602}, "sites": [["Ba", "4c", 0, 0.1194, 0.25], ["Ba", "8d", 0.2277, 0.2107, 0.6114], ["Dy", "8d", 0.0734, 0.3718, 0.887], ["P", "8d", 0.1025, 0.495, 0.1398], ["P", "8d", 0.1312, 0.0615, 0.9513], ["S", "8d", 0.0157, 0.3867, 0.0996], ["S", "8d", 0.0315, 0.1185, 0.9146], ["S", "8d", 0.0692, 0.3189, 0.6683], ["S", "8d", 0.1469, 0.0691, 0.1131], ["S", "8d", 0.1502, 0.1175, 0.3944], ["S", "8d", 0.1525, 0.433, 0.2695], ["S", "8d", 0.1681, 0.4938, 0.514], ["S", "8d", 0.1925, 0.207, 0.8854]]}}, "measured": ["The calculation began from the structure of COD 4000670 (Klawitter et al., Chemistry of Materials, 2005, doi:10.1021/cm051860n)."], "notes_on_the_results": {"notes": ["Relaxed Ba₃Dy₂P₄S₁₆: space group Pbcn, 100 atoms in the primitive cell, 24.34 Å³ per atom, 3.75 g/cm³", "Neighbours: Ba1 has 8 S (2 at 3.24, 2 at 3.32 and 4 at 3.37 Å) [distorted BaS₈ cube]. Ba2 has 9 S at 3.20 to 3.55 Å. Dy has 8 S at 2.73 to 2.99 Å. P1 and P2 have 4 S at 1.99 to 2.06 Å. S1 and S3 have 1 P at 2.04 to 2.05 Å, 2 Dy at 2.79 to 2.99 Å and 1 Ba at 3.30 to 3.37 Å. S2 and S6 have 1 P at 1.99 to 2.03 Å, 1 Dy at 2.73 to 2.88 Å and 1 Ba at 3.24 to 3.40 Å. S4 has 1 P at 2.05 Å and 3 Ba (1 at 3.24, 1 at 3.28 and 1 at 3.32 Å). S5 has 1 P at 2.00 Å and 2 Ba at 3.21 and 3.37 Å. S7 and S8 have 1 P at 2.02 to 2.06 Å, 1 Dy at 2.76 to 2.81 Å and 2 Ba at 3.20 to 3.55 Å. The shortest Ba–P distance is 3.84 Å.", "Formation energy: −1.356 eV per atom, from bcc Ba (space group Im-3m), hcp Dy (space group P6_3/mmc, with weak antiferromagnetic 5d moments in HSEsol), black P (space group Cmce; measured enthalpies usually start from red P or else from white P, which lies higher) and orthorhombic S₈ (space group Fddd).", "Magnetism: no moments. Dy's 4f moment is left out, since its 4f electrons are held in the core.", "r²SCAN had relaxed the crystal to 25.33 Å³ per atom.", "Band gap (HSEsol): 3.34 eV, indirect, from Γ to a point near k = (0.05, 0.19, 0.21). At their nearest, the two edges' k-points lie 0.16 Å⁻¹ apart. The least direct gap is 3.35 eV, at a point near k = (0, 0, 0.17). On this structure r²SCAN's gap is 2.76 eV, and its least direct gap is 2.77 eV. Here k is in the reciprocal axes of the conventional cell."]}, "run_times": {"this_calculation": ["The learned potential PET-OMat, first guess at the structure, which DFT may not use (100 atoms): 16 s on 4 vCPUs (AMD EPYC).", "Our DFT code, r²SCAN single point, 4 runs (100 atoms): from 44 s to 56 s (both of those: 18 k-points) on 16 vCPUs (Intel Xeon), summing to 3.2 min.", "Our DFT code, r²SCAN relaxation (100 atoms, 4 k-points, 6 steps): 50 s on 16 vCPUs (AMD EPYC).", "Our DFT code, HSEsol relaxation (100 atoms, 2 k-points, 6 steps): 2.2 h on 32 vCPUs (AMD EPYC).", "Our DFT code, r²SCAN single point with band energies, 3 runs (100 atoms, 4 k-points): from 83 s (bands at 17 k-points) to 2.9 min (bands at 36 k-points) on 16 vCPUs (Intel Xeon), summing to 6.6 min.", "Our DFT code, HSEsol single point with band energies (100 atoms, 2 k-points, bands at 2 k-points): 1.8 h on 32 vCPUs (Intel Xeon).", "Together these used 130 vCPU-hours."]}}